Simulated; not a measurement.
{"formula": "MnIn4SnS8", "space_group": "R3m", "property": "surface energy and work function", "of": {"face": "(1 0 -1 1)", "terminations": ["In, with Sn at 0.13 Å beneath it as cut", "In, with 4 S at 0.86 Å beneath it as cut"]}, "method": {"name": "r²SCAN on a slab", "program": "dft", "known_error": "In our r²SCAN tests on four faces of Fe and Ni, work functions were 0.25 to 1.0 eV too low, and Fe's mean surface energy matched measurement; other magnets' are untested."}, "notes": ["The slab was started in the crystal's magnetic order, and no other was tried at the face.", "The surface stress is rough: in our test on one face of a metal, it went from 0.8 to 1.9 N/m with the mesh and the thickness.", "The moments are sizes, for each element's outermost atoms, however deep those lie. Each is within a sphere whose radius is about 0.4 of its atom's shortest bond, so a change in that bond at the face changes the value by that alone.", "The cut breaks 7.8 In–S (2.55 to 2.70 Å), 1.9 In–Sn (3.20 Å) and 1.9 Sn–S (2.58 Å) bonds per nm², besides 3.9 Sn–S (3.32 Å) contacts, for the two new faces together.", "The slab's two sides differ, so its energy and stress are their means, and any pair of numbers is in the order of the terminations.", "The slab is bare and stoichiometric. A learned potential (PET-OMat) chose its cut and starting positions, from which r²SCAN relaxed it, with its middle held. A reconstruction may have been missed, and no other thickness was tried.", "The values leave out spin–orbit coupling.", "The remaining notes are on the crystal's structure and ground state.", "Without a U, r²SCAN can turn an insulating sulfide or selenide with moments into a metal, as r²SCAN did GaV₄S₈ in our tests, though most such metals had no gap in HSE06 either.", "r²SCAN can give a metal moments that are too large, or that the real one lacks, and can choose the wrong order."], "caution": "Some of these results are doubtful; see the notes after them.", "values": {"mean_surface_energy_J_per_m2": 0.4, "work_function_eV": [4.24, 6.1], "mean_tensile_surface_stress_averaged_over_directions_N_per_m": 0.9, "outer_atoms_move_out_from_slab_middle_A": [{"In": -0.11}, {"In": -1.3}], "moment_within_spheres_of_topmost_atoms_μB": [{"Mn": 4.32}, {"Mn": 3.86}], "their_moment_within_spheres_in_the_crystal_μB": [{"Mn": 4.28}, {"Mn": 4.28}]}, "structure": {"cell": {"a": 7.693, "c": 18.889}, "sites": [["Mn", "3a", 0, 0, 0], ["In", "3a", 0, 0, 0.3669], ["In", "9b", 0.1572, 0.8428, 0.8292], ["Sn", "3a", 0, 0, 0.5362], ["S", "3a", 0, 0, 0.2329], ["S", "3a", 0, 0, 0.7519], ["S", "9b", 0.1537, 0.8463, 0.0807], ["S", "9b", 0.1816, 0.8184, 0.5836]], "relaxed_in": "r²SCAN", "starting_structure": "a calculated one from the Alexandria database", "slab": {"atoms": 28, "thickness_A": 12.6, "surface_cell": {"a": 7.71, "b": 7.71, "gamma": 120.1}}}, "ground_state": {"method": "r²SCAN", "program": "dft", "energy_above_hull_meV_per_atom": 64, "magnetic_order": "ferromagnetic", "kind_of_order_is_decided_in_this_method": false}, "notes_on_the_results": {"notes": ["Relaxing moves In atoms by up to 1.3 Å, so the values are of a face that has rearranged, and may no longer end as it was cut.", "The atoms of so soft a crystal can stay where the learned potential left them, with forces under the limit, so the outer atoms' moves are unsure.", "Another cut of this face gives 0.41 J/m², as the mean of its two sides.", "The remaining notes are on the crystal's structure and ground state.", "The crystal's relaxation moved far from the starting structure.", "The magnetic order is undecided, since the orders that were compared may have ended in different structures or states."]}, "run_times": {"this_property": ["The learned potential PET-OMat, first guess at the structure, which DFT may not use (14 atoms): 8 s on 4 vCPUs (Intel Xeon).", "The learned potential PET-OMat, screening and relaxations of candidate slabs, 3 runs (at most 96 atoms): from 82 s (1 face) to 4.1 min (12 faces) on 16 vCPUs (AMD EPYC), summing to 7.2 min.", "r²SCAN relaxation in a fixed cell, 6 runs (spin-polarised, cell with vacuum): from 66 s (28 atoms, 25 k-points, 7 steps) to 4.7 min (56 atoms, 15 k-points, 6 steps) on 16 vCPUs, summing to 16 min.", "r²SCAN single point, 11 runs (spin-polarised): from 43 s (28 atoms, 64 k-points, cell with vacuum) to 6.8 min (56 atoms, 64 k-points, cell with vacuum) on 16 vCPUs, summing to 35 min.", "r²SCAN single point with band energies (28 atoms, 64 k-points, bands at 13 k-points, spin-polarised, cell with vacuum): 94 s on 16 vCPUs (AMD EPYC).", "Together these used 16 vCPU-hours.", "These runs were for 6 cuts of its faces together."]}}